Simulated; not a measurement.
{"formula": "MnThTe3", "space_group": "Cmcm", "property": "magnetic ordering temperature, exchange couplings and magnons", "method": {"name": "r²SCAN+rVV10 fit to collinear orders' energies, with a classical Monte Carlo", "program": "The DFT code and UppASD 6.0.2", "known_error": "On insulators in our tests, it came within a quarter of the measured ordering temperature for 8 of 17, and was mostly too high."}, "notes": ["The couplings are from the energies of collinear orders, with the relaxed crystal held. 12 runs were made, in cells of up to 20 atoms. The k-meshes have 36 to 81 points.", "The Curie–Weiss temperature is much rougher than an ordering temperature, and can have the wrong sign where couplings compete.", "With the same couplings, quantum spins S would have mean-field and Curie–Weiss temperatures (S + 1)/S times as large as these classical ones.", "For Cr, Mn, Fe and Ni, r²SCAN's couplings are about 1.2 to 2.2 times too strong (judging by Alaei et al., arXiv:2504.15764). Classical spins order too low, which partly hides that in the temperature.", "The values leave out spin–orbit coupling.", "The remaining notes are on the crystal's structure and ground state.", "Without a U, the gap in r²SCAN+rVV10 of a compound with moments on an open d shell can be several times too narrow.", "With spin–orbit coupling a gap in r²SCAN+rVV10 is usually too narrow, so it needn't be nearer the real one than the gap without.", "r²SCAN+rVV10 can choose the wrong magnetic order, or give one to a crystal that really has none."], "caution": "Some of these results are doubtful; see the notes after them.", "values": {"neel_temperature_K": null}, "structure": {"cell": {"a": 4.295, "b": 13.674, "c": 10.011}, "sites": [["Mn", "4a", 0, 0, 0], ["Th", "4c", 0, 0.2484, 0.25], ["Te", "4c", 0, 0.9187, 0.25], ["Te", "8f", 0, 0.3565, 0.5557]], "relaxed_in": "r²SCAN+rVV10", "starting_structure": "a guess, made by putting other elements into another crystal's structure, and relaxing or resizing it with learned potentials"}, "ground_state": {"method": "r²SCAN+rVV10", "program": "dft", "energy_above_hull_meV_per_atom": 0, "magnetic_order": "antiferromagnetic"}, "notes_on_the_results": {"notes": ["The fit is too poor for any of the figures below to be given as a value. Such a misfit comes from couplings of more than two spins, from orbitals that are filled differently in different orders, or from longer couplings than could be fitted.", "They are fitted to E = −Σ J e·e over pairs of unit vectors, so a positive J favours parallel spins. There are 4 couplings, out to 7.2 Å, which take in those of longer bonds. Of the couplings, 2 are too small to tell from none, and taken as none. The model lacks a coupling between spins two steps apart along a row of neighbours, at 8.6 Å, which no order in a merely doubled cell can show. The fit misses the energies by 3.7 meV per spin, where those energies span 25 meV per spin. The spins are Mn 5.0 μB, by the orders' net moments.", "The chief couplings in meV, each with the first atom's number of such neighbours and how their spins lie: Mn–Mn −6.15 (2 at 4.30 Å, opposed), −6.72 (2 at 5.01 Å, opposed).", "All of one atom's couplings add up to: Mn +25.7 meV. In such a sum each counts as positive where it favours this order. In the model, parallel spins lie 26 meV per spin above this order, with the structure held.", "In the model this order is stable against every small turn, so no spiral, canting or other order lies lower.", "In a classical Monte Carlo (UppASD) it orders at 41 K, against 100 K in mean field. In one direction its order has next to no stiffness, since its layers or chains are hardly coupled or since couplings cancel, and a lone layer or chain of such spins never quite orders. So the Monte Carlo's figure is only an estimate: the temperature at which the order spreads across the finite sample that was simulated, or across one of its layers. Whether and where the real crystal orders would depend on its anisotropy and on quantum fluctuations, which are left out. The Curie–Weiss temperature is −100 K for these classical spins.", "Magnons, by UppASD's linear spin-wave theory without anisotropy: their band is 10 meV wide, and long waves travel at 5.7 km/s in the fastest direction. The long waves' speed in the slowest direction couldn't be settled.", "The remaining notes are on the crystal's structure and ground state.", "The ground state's band edges weren't searched for again with spin–orbit coupling, so its gap with that may be too wide."]}, "run_times": {"this_property": ["r²SCAN+rVV10 single point, 11 runs (spin-polarised): from 11 s (10 atoms, 81 k-points) to 37 s (20 atoms, 40 k-points) on 16 vCPUs (Intel Xeon), summing to 4.1 min.", "r²SCAN+rVV10 single point (10 atoms, 81 k-points, spin-polarised): 15 s on 4 vCPUs (Intel Xeon).", "UppASD, classical Heisenberg Monte Carlo temperature scan with the model's ground state and spin waves (4 spins and 8 couplings per cell, supercells of some thousands of spins): 41 s on 16 vCPUs (AMD EPYC).", "Together these used 78 vCPU-minutes."]}}